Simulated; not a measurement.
{"formula": "Co2Zn", "space_group": "I4/mmm", "property": "Bader charges", "method": {"name": "r²SCAN, with Bader's analysis of the density", "program": "our DFT code", "known_error": "In our tests on over 100 crystals, our DFT code's and VASP's mean charges of an element differed by 0.01 e in the median, and by about 0.3 e at most, in perchlorates, where our DFT code's match a calculation with all the electrons."}, "notes": ["A Bader charge is not an oxidation state: in a salt it's usually smaller, and in an alloy it also counts how the atoms share the space.", "Our own script averages the atoms' charges, and gives any maximum of the density on a bond between two like atoms of a non-metal or metalloid to those atoms.", "Electrons between the atoms, as in an electride, count as an atom's unless the density has a maximum there.", "The remaining notes are on the crystal's structure and ground state.", "r²SCAN puts the magnetic metals Cr, Fe and Co too low in energy beside many of their compounds, so one that has been made can seem unstable, most of all where that element is among its competing phases.", "r²SCAN can give a metal moments that are too large, or that the real one lacks, and can choose the wrong order."], "caution": "The crystal's structure or ground state is in some doubt; see the notes after the results.", "values": {"mean_charges_e": {"Co": -0.05, "Zn": 0.1}, "mean_basin_volumes_Å3": {"Co": 11.6, "Zn": 11.9}}, "structure": {"cell": {"a": 2.857, "c": 8.615}, "sites": [["Co", "4e", 0, 0, 0.3201], ["Zn", "2a", 0, 0, 0]], "relaxed_in": "r²SCAN", "starting_structure": "a calculated one from the Alexandria database"}, "ground_state": {"method": "r²SCAN", "program": "our DFT code", "energy_above_hull_meV_per_atom": 58, "magnetic_order": "ferromagnetic"}, "notes_on_the_results": {"notes": ["The remaining notes are on the crystal's structure and ground state.", "The crystal's relaxation moved far from the starting structure.", "The crystal's relaxation began in space group Immm with 3 atoms in the primitive cell, and ended within 0.03 Å of the higher symmetry of space group I4/mmm.", "Another structure of this formula, one from Alexandria in space group I4/mmm too, with much the same sites but 2% smaller in volume, lies 8 meV per atom below the crystal."]}, "run_times": {"this_property": ["Our DFT code, r²SCAN single point with Bader charges (3 atoms, 6,561 k-points, spin-polarised): 34 s on 4 vCPUs (Intel Xeon)."]}}